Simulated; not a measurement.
{"subject": "Segregation of S in place of Rh to the coincidence interface of RhAl(110) with O-terminated α-quartz SiO2(0001)", "series": ["Guests in place of Rh at the coincidence interface of RhAl(110) with O-terminated α-quartz SiO2(0001), in which the guest changes", "S in place of Rh at the interfaces of RhAl (CsCl type), in which the other material or the faces that meet changes"], "method": "Plane-wave PAW r²SCAN, at a cutoff of 540 eV, with no spin–orbit coupling, zero-point energy or entropy. The periodic cell has 224 sites and one guest for every 1.25 nm² of the interface, 8.4 Å from its images. Its size is fixed, and its second interface, whose atoms are held, is 12.4 Å away across the RhAl. The learned potential PET-MAD proposed forms at the interface from 82 starts. r²SCAN relaxed 4 of those forms, mostly the likeliest to be lowest. The perfect crystal, in a cell of 128 sites, was searched likewise. Throughout, the perfect crystal included, the guest replaces one Rh atom. It may prefer another sort of site, which isn't compared here. A guest beside a vacancy wasn't tried, and a large one may lie lower there. Nor was it tried on the sites of the SiO2 or inside that, where it may lie lower. Relaxations ran to 0.015 eV/Å, looser than the program's default, on 3 k-points with a Gaussian smearing of 0.25 eV. Each energy is a single point on 21 k-points, at a smearing of 0.15 eV, with a search for lower electronic states, extrapolated to no smearing. In those the program solves a few k-points and interpolates to the rest, which isn't its default, and the search's trials take a coarser mesh. The other cells' meshes are about as dense. The other methods are such single points on r²SCAN's lowest structures, scaled to their own volume of RhAl: PBEsol (510 eV, lengths × 0.9977) and RPBE (510 eV, lengths × 1.0142). Neighbours are an element's atoms up to 1.25 times as far as its nearest. A segregation energy is a form's energy less that of the guest's lowest form in the perfect crystal, so a negative one means that the interface binds it. The perfect crystal's lowest form was also relaxed in r²SCAN in a cell of 432 sites. That changes its lowest energy by -0.16 eV in r²SCAN, and the segregation energies count from there. PBEsol and RPBE take r²SCAN's change. Whether the guest would dissolve or precipitate isn't tested.", "known_errors": "In our tests on 6 cases at interfaces, twice the area moved the lowest segregation energy by 0.04 eV on average (8% of the mean size, and at most 0.11 eV), and the change in the work of separation by 0.07 eV on average (8% of the mean size, and at most 0.18 eV). Harder searches on other potentials found a form over 0.05 eV lower, in the bulk or at the interface, in none of 20 random cases, and on the faces in 4 of 20. None of those tests had a compound wire or SiO2. ", "lab_check": "Too few measurements could be compared to pass or fail our segregation energies at interfaces. Against the only one, a loosely measured enthalpy at Al's interface with Al₂O₃, r²SCAN bound the guest too weakly, by 57% of the measured size.", "clean_interface": {"method": "r²SCAN", "surface_cells_of_wire_and_partner": [10, 6], "angle_between_their_shortest_lattice_vectors_deg": 0.0, "wire_strain_percent": 0, "partner_principal_strains_percent": [0.9, -1.1], "wire_thickness_A": 12.4, "partner_thickness_A": 11.0, "wire_atoms_in_a_full_layer": 20, "wire_atoms_added_at_the_interface": 2, "wires_outer_layers": [{"atoms": 2, "spacing_from_the_partners_first_layer_A": 0.04}, {"atoms": 20, "spacing_from_the_partners_first_layer_A": 2.06}], "pairs_across_the_interface": {"Al-O": {"shortest_A": 1.72, "within_2.24_A": {"pairs_per_nm2": 12.8, "mean_A": 1.83}}, "Al-Si": {"shortest_A": 2.69, "within_2.78_A": {"pairs_per_nm2": 0.8, "mean_A": 2.69}}, "Rh-O": {"shortest_A": 2.26, "within_2.5_A": {"pairs_per_nm2": 2.4, "mean_A": 2.31}}, "Rh-Si": {"shortest_A": 3.27}}, "work_of_separation_J_m2": 5.13, "parted_face": "The faces keep the interface's own arrangement or number of atoms, so they aren't both perfect.", "work_of_adhesion_against_a_perfect_face_J_m2": 4.9, "work_of_parting_one_layer_within_the_wire_J_m2": 3.95, "bonds_that_the_partners_bare_face_formed_A": {"O-O": [1.37, 1.61, 1.61, 1.61, 1.62]}, "partner": "Every layer of it has distorted, by 0.22 to 1.19 Å.", "found_by": "learned potentials' searches over translations and the number of the wire's formula units, with the lowest forms relaxed in r²SCAN. The orientation and termination were chosen, and the interface was kept sharp.", "antisites": "The clean interface already has Rh on a site of the crystal's Al (1.0 Å from the plane). Sites here are named by their atoms in the clean cell. So a guest or vacancy in such an atom's place is really on the other sublattice, and its binding includes that antisite's removal, while the other element in its place restores the crystal's order."}, "in_the_perfect_crystal": [{"form": "in place of Rh", "r²SCAN": {"site_without_the_guest": {"neighbours": "8 Al at a mean 2.58 Å and 6 Rh at a mean 2.98 Å", "Voronoi_volume_A3": 13.2}, "guest_off_that_site_A": 0.45, "guest_to_neighbours_A": {"Al": [2.4, 2.41, 2.43, 2.44, 2.81, 2.81, 2.83, 2.84], "Rh": [2.55, 3.05, 3.07, 3.08, 3.11]}, "guest_Voronoi_volume_A3": 13.4, "largest_move_of_the_host_A": 0.08, "guest_Bader_charge_e": -1.59}}], "at_the_interface": [{"form": "in place of Rh, 1.0 Å from the plane (the roomiest site)", "such_places_per_nm2": 0.8, "r²SCAN": {"site_without_the_guest": {"neighbours": "6 Rh at a mean 2.67 Å, 5 Al at a mean 2.96 Å and 4 O at a mean 3.39 Å", "Voronoi_volume_A3": 17.1}, "guest_off_that_site_A": 0.36, "guest_to_neighbours_A": {"Rh": [2.31, 2.41, 2.48, 2.51], "Al": [2.68, 3.1, 3.18, 3.29], "O": [3.07, 3.29, 3.53, 3.64]}, "guest_Voronoi_volume_A3": 16.8, "largest_move_of_the_host_A": 0.25, "guest_Bader_charge_e": -0.58, "segregation_energy_eV": -5.85}}, {"form": "in place of Rh, 0.7 Å from the plane", "such_places_per_nm2": 0.8, "r²SCAN": {"site_without_the_guest": {"neighbours": "5 Al at a mean 2.53 Å, 5 Rh at a mean 2.85 Å and 3 O at a mean 3.26 Å", "Voronoi_volume_A3": 15.7}, "guest_off_that_site_A": 1.07, "guest_to_neighbours_A": {"Rh": [2.15, 2.34], "Al": [2.37, 2.63]}, "guest_Voronoi_volume_A3": 17.4, "largest_move_of_the_host_A": 0.15, "guest_Bader_charge_e": -0.86, "segregation_energy_eV": -4.32}}], "lowest_form": {"segregation_energy_eV": {"r²SCAN": -5.85, "PBEsol": -5.39, "RPBE": -5.0}, "agreement": "The methods agree on the sign. In r²SCAN, PBEsol and RPBE the interface binds the guest. They span 0.85 eV, or 15% of the largest."}, "cohesion": {"method": "The cell is parted between its two materials by 13 Å of vacuum, with a dipole correction, and relaxed. The change in the work of separation is the guest's energy on the faces less that in its lowest form at the interface (Rice and Wang's measure), so a positive one strengthens it and a negative one embrittles it. This is ideal brittle parting, with no plasticity, and it matters only as far as the guest gathers there. r²SCAN relaxed 6 of the potential's forms on the faces. The two materials stay joined at the cell's second interface.", "lab_check": "This sort missed its lab check, of the sign of a guest's effect on adhesion. With the guest in the lowest form that counted on either face, r²SCAN (in some cases r²SCAN+rVV10) had the right sign in 12 of 13 cases where it lowers a measured adhesion, and in 6 of 11 where it raises one (3 of 11 before we found values on oxides' faces unsound, and stopped counting them). With the guest kept on the wire's face those were 9 of 13 and 9 of 11. Most of the measurements are loose, and a bare face can be far more reactive than a real one.", "doubts": ["The bare oxygen-rich face is far more reactive than a real one, and the lowest way of pairing its oxygens wasn't searched for.", "Some of these results are doubtful; see the notes after them."], "with_the_guest_on_the_face_of_the_wire": {"form": "in place of Rh, 0.2 Å beneath the outermost plane of the face of RhAl", "r²SCAN": {"site_without_the_guest": {"neighbours": "2 Al at a mean 2.31 Å and 2 Rh at a mean 2.75 Å"}, "guest_to_neighbours_A": {"Al": [2.28, 2.29], "Rh": [2.67, 2.76]}, "largest_move_of_the_host_A": 0.05, "guest_Bader_charge_e": -1.22, "change_in_work_function_eV": 0.24, "segregation_energy_eV": -6.71}}, "with_the_guest_on_the_face_of_the_other_material": "No value is given. That parting may be the easier one.", "notes_on_the_results": {"doubts": ["Relaxed again without the guest, the host of the form on the RhAl ends in another form, 0.54 eV below the clean parted cell in r²SCAN. The guest's energies there count from that host. If it takes that form only once the guest has gone, they're too high by as much.", "In r²SCAN, PBEsol and RPBE, on the faces, the cell without the guest is magnetic, and the guest can change its moments.", "The clean RhAl parts more easily within itself, so this isn't where the joint would break, and its own atoms may also gain by staying on the other face.", "So its faces are metastable, and the value of a guest that disturbs them is unsure by up to about 2.0 eV."]}}, "structure": {"about": "The lowest form at the interface, relaxed in r²SCAN, in Å, from the guest outwards. The interface is normal to z.", "cell": [[0.0, 8.425, 0.0], [-14.893, 0.0, 0.0], [0.569, 0.2, 23.412]], "atoms": "S 0.00 0.00 0.00; Rh -1.17 1.96 -0.33; Rh -0.99 -2.17 -0.29; Rh 1.66 1.81 -0.36; Rh -1.04 -0.19 -2.28; Al -2.68 -0.16 0.01; Rh 1.90 -0.23 -2.28; O -2.45 -0.03 1.85; Rh 1.86 -2.44 -0.18; Al 0.36 1.97 -2.36; Al -0.14 -2.51 1.94; Al 0.44 -2.33 -2.27; O 1.43 -1.91 2.26; Al 3.40 -0.23 0.03; O 3.08 0.04 1.72; Al -2.33 1.82 1.96; O -0.94 1.90 2.96; Si 2.54 -0.91 2.88; Al 0.32 3.95 0.10; Al -2.64 1.95 -2.26; Al -2.64 -2.26 -2.20; O -1.35 -2.06 3.32; Si -2.86 -1.26 2.85; Al 0.38 -0.18 -4.34; Al 3.33 1.91 -2.24; O 1.84 -0.08 4.09; Si 0.01 3.12 3.29; Rh -4.12 1.90 -0.28; O 0.20 4.13 2.01; Al 3.35 -2.30 -2.20; Rh -4.05 -2.25 -0.13; Rh -4.09 -0.16 -2.24; Rh -1.14 4.07 -2.23; O 1.41 2.54 3.82; Al -2.56 4.14 0.18; Rh -1.13 1.95 -4.37; O -3.81 -2.27 2.13; Rh 1.87 4.01 -2.23; Rh -1.13 -2.28 -4.35; Al -2.61 -0.17 -4.31; O -2.91 3.66 1.99; Rh 1.86 1.93 -4.37; Rh 4.79 1.83 -0.29; Al 3.29 3.95 0.05; O 3.89 3.03 1.48; Si 1.46 1.27 4.84; Rh 1.87 -2.31 -4.35; Rh 4.86 -0.17 -2.25; O -3.27 -0.49 4.22; Rh 4.82 -2.33 -0.29; O -3.79 1.91 3.29; O 3.77 -1.76 3.52; Al 3.36 -0.19 -4.31; Al -5.57 -0.15 0.22; O 0.02 1.10 5.54; Si -1.13 -2.88 4.81; Al 0.36 4.04 -4.32; Si -3.69 1.00 4.69; O -0.64 4.08 4.43; O 0.00 -2.17 5.70; Si -4.38 3.40 2.72; Rh -4.10 4.08 -2.21; O -5.92 0.01 1.96; Rh -4.10 1.95 -4.34; Al 6.31 -0.14 0.01; Al -5.61 1.95 -2.25; Rh -4.10 -2.26 -4.34; Al -5.56 -2.25 -2.17; O -2.58 1.64 5.66; Al -2.61 4.06 -4.31; O -5.41 3.23 1.50; Rh -1.12 -0.16 -6.42; Si 5.04 3.36 2.60; O 2.45 -3.12 5.32; Rh 4.84 4.02 -2.23; Rh 1.86 -0.19 -6.42; O 2.54 1.62 5.98; Si 3.89 -2.97 4.59; O -2.57 -2.91 5.47; Al 3.36 4.03 -4.30; Rh 4.84 1.93 -4.34; Si -1.20 1.48 6.51; Al 0.37 1.93 -6.50; Al 0.36 -2.29 -6.46; Rh 4.84 -2.28 -4.34; O 5.76 2.06 3.23; O 6.72 -1.13 1.45; Al -5.62 4.13 -0.02; Al 6.33 1.94 -2.22; Al -5.59 -0.17 -4.31; O 4.30 4.10 3.84; Al 6.31 -2.28 -2.25; Si 1.39 -2.64 6.43; Al -2.61 1.93 -6.49; O 4.95 0.75 5.34; Al -2.60 -2.27 -6.47; Rh -7.08 1.91 -0.30; Rh -7.06 -0.17 -2.24; O -5.15 0.99 5.33; Rh -7.12 -2.33 -0.28; Al 6.36 4.03 0.08; Al 3.35 1.92 -6.47; O -6.49 -2.22 3.25; Si -7.10 -0.85 2.64; Rh -4.10 -0.17 -6.43; O 1.94 -1.37 7.26; Al 3.35 -2.29 -6.47; O -5.10 4.09 3.98; Al 6.34 -0.17 -4.29; Rh -1.12 4.03 -6.43; O 6.16 4.21 1.81; O -1.34 0.31 7.60; Si 6.26 1.15 4.46; Si 4.02 1.35 6.51; Rh 1.85 4.03 -6.41; O -0.88 2.87 7.28; Si -3.80 -2.52 6.46; O -5.13 -2.32 5.58; O 7.01 -0.14 3.87; Rh 4.84 -0.18 -6.40; O 5.00 -2.66 5.71; O -3.49 -1.12 7.20; Al -5.58 4.06 -4.29; Si -6.06 -3.10 4.51; O 1.13 -3.87 7.43; Rh -7.07 4.07 -2.24; Rh -7.08 1.95 -4.34; Al 0.37 -0.20 -8.54; Rh -7.06 -2.27 -4.33; Rh -4.10 4.06 -6.41; Al 6.33 4.04 -4.29; Si -2.40 -0.69 8.31; O 3.96 0.28 7.72; Al -5.58 1.94 -6.46; Al -5.60 -2.27 -6.46; Rh -1.11 1.90 -8.57; O 4.58 2.74 7.09; Rh -1.13 -2.27 -8.51; Si 2.94 -0.76 8.38; Rh 1.85 1.92 -8.55; Rh 4.84 4.03 -6.40; Si 0.24 3.50 8.27; Al -2.60 -0.17 -8.60; Rh 1.84 -2.32 -8.49; Si -6.26 1.58 6.34; Al 3.34 -0.18 -8.52; O -1.65 -2.03 8.77; O 1.20 2.33 8.86; Al 6.32 1.93 -6.46; O -3.91 -3.72 7.52; O 7.29 1.87 5.49; Al 6.35 -2.29 -6.43; Al 0.36 4.03 -8.57; O -5.75 2.97 6.97; Si 6.45 -2.90 6.37; Rh -7.07 -0.16 -6.41; Rh -4.10 1.93 -8.53; Rh -4.10 -2.27 -8.52; O 2.08 -0.02 9.54; Al -2.61 4.03 -8.53; O 7.49 -3.53 5.29; O -3.89 2.34 8.73; O 6.93 -1.46 6.90; O -6.46 0.53 7.55; Rh 4.84 1.91 -8.50; Al 3.35 4.01 -8.49; O 3.83 -1.92 9.03; O -3.07 0.03 9.57; Rh 4.86 -2.30 -8.50; Si -4.81 3.52 8.16; Al -5.62 -0.18 -8.55; Si 1.47 1.35 10.10; Rh -7.07 4.04 -6.41; O -0.45 4.24 9.52; Si -0.97 -2.75 10.04; Si 5.42 3.39 8.30; Al 6.32 -0.19 -8.51; Rh -1.02 -0.31 -10.56; Rh 1.86 -0.37 -10.47; O 6.33 -3.86 7.67; Si -3.47 1.52 10.07; O 0.22 -1.84 10.63; Si -7.21 -0.76 8.15; O -6.17 -1.80 8.81; Al -5.60 4.05 -8.55; Al 0.40 1.95 -10.82; O 4.40 3.99 9.43; Al -2.65 -2.20 -10.66; O 0.23 1.23 11.15; Rh -7.06 1.94 -8.53; O 6.34 2.29 9.02; Rh -1.13 3.98 -10.49; Rh -7.07 -2.28 -8.50; Si 3.92 -3.08 10.14; Rh -4.17 -0.21 -10.50; Al -2.53 1.88 -10.85; O -2.28 2.25 10.85; Al 3.40 -2.30 -10.56; Al 6.32 4.04 -8.52; Rh 1.91 3.96 -10.49; O 6.65 -0.29 9.31; Rh 4.82 -0.28 -10.46; O 2.52 -3.21 10.94; O 2.48 2.03 11.24; O -5.71 4.11 9.36; Al 0.74 -2.41 -11.49; O -1.97 -3.00 11.29; Rh -4.10 3.95 -10.46; Al 3.48 1.77 -11.27; Si 6.35 1.08 10.10; O 4.94 1.00 10.91; Si -5.99 -2.87 10.02; Rh 4.76 3.82 -10.47; O -4.67 1.31 11.15; O -4.78 -2.40 10.97; Al -5.58 -2.29 -10.74; Al -5.66 1.98 -10.78; Al 6.37 1.95 -10.66; O 4.97 -2.65 11.36; Rh -7.21 -0.36 -10.49; Al 6.13 -2.38 -11.20; Rh -7.15 4.00 -10.49; O 7.47 1.37 11.24; O 7.57 -3.03 10.94"}, "run_times": ["relaxations with the learned potential PET-MAD, which propose the guest's sites, 3 runs (128 to 224 atoms): 75 to 1,701 s each on 16 vCPUs (AMD EPYC, Intel Xeon).", "r²SCAN relaxation, 3 runs (128 atoms): 113 to 232 s each on 8 vCPUs (AMD EPYC).", "r²SCAN single point, with a search for lower electronic states, in the DFT code, 9 runs (128 to 224 atoms): 39 to 141 s each on one H200.", "r²SCAN single point, with a search for lower electronic states, in the DFT code, 2 runs (128 atoms): 207 to 473 s each on 16 vCPUs (AMD EPYC, Intel Xeon).", "PBEsol stresses of the perfect crystal, for its lattice, in the DFT code (2 atoms): 10 s on 16 vCPUs (AMD EPYC).", "PBEsol single point, with a search for lower electronic states, in the DFT code (128 atoms): 116 s on 16 vCPUs (Intel Xeon).", "PBEsol single point, with a search for lower electronic states, in the DFT code, 4 runs (128 to 224 atoms): 21 to 78 s each on one H200.", "RPBE stresses of the perfect crystal, for its lattice, in the DFT code (2 atoms): 8 s on 16 vCPUs (AMD EPYC).", "RPBE single point, with a search for lower electronic states, in the DFT code (128 atoms): 119 s on 16 vCPUs (AMD EPYC).", "RPBE single point, with a search for lower electronic states, in the DFT code, 4 runs (128 to 224 atoms): 26 to 73 s each on one H200.", "r²SCAN relaxation, 11 runs (224 atoms): 18 to 68 s each on one H200.", "r²SCAN relaxation, 7 runs (224 atoms): 225 to 998 s each on 16 vCPUs (AMD EPYC, Intel Xeon).", "r²SCAN relaxation, in which at least one calculation stopped for want of memory, 4 runs: 1,256 to 1,832 s each on 16 vCPUs (AMD EPYC, Intel Xeon).", "r²SCAN relaxation, 6 runs (224 to 432 atoms): 20 to 57 s each on one H100.", "r²SCAN single point, with a search for lower electronic states, in the DFT code, 6 runs (128 to 432 atoms): 37 to 145 s each on one H100.", "PBEsol single point, with a search for lower electronic states, in the DFT code, 2 runs (224 atoms): 81 to 93 s each on one H100.", "RPBE single point, with a search for lower electronic states, in the DFT code, 2 runs (224 atoms): 79 to 90 s each on one H100."]}